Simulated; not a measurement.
{"formula": "Sr2Pt3InAl4", "space_group": "P-4m2", "property": "orbital make-up of the electronic states", "method": {"name": "r²SCAN, with Löwdin's projections of the states", "program": "our DFT code", "known_error": "In our tests on 61 crystals, our DFT code and VASP agreed within 0.05 eV on a centre and 1 point on a share nine times in ten, but another choice of orbitals often changes a share by 10 to 60% of itself, and typically moves a centre by 0.1 eV, or by 0.3 for an early metal's d and 0.7 for a metal's p."}, "notes": ["Our DFT code projects the states on free atoms' orbitals, made orthogonal by Löwdin's method, and our own script averages over energy, so counts and shares are approximate.", "A shell's centre is the mean energy of the middle 80% of its filled states, over all its element's atoms, and its marks are the means around their 10% and 90% points. Its count includes its share of the bonds, so a formally empty shell has one too.", "Energies are from the Fermi level, and states are counted down to −12 eV, or −17 for In 5s, In 5p and Al 3p. A shell may have gaps between its marks, so its centre is a mean and needn't be a level. Weight in a distant band can pull a mark far out, and the centre too.", "Densities of states are of both spins, and are converged to about 5%, except beside narrow peaks and in dips. Those at the Fermi level are averaged over about 0.1 eV, so beside a steep edge they take in its tail.", "The rest of the states lies in shells that aren't named, such as most elements' outer s, or in no orbital, as between the atoms. Most metals' empty p shells aren't projected on, so their neighbours' counts and shares take in part of that weight.", "The empty d shell of Sr is projected on for the shares, and not for the counts.", "The d shell of Sr is wide enough to take in part of the neighbours' states, so its weight at the Fermi level can be too high.", "These states are calculated without spin–orbit coupling, which would split In 5p and Pt 5d."], "structure": {"cell": {"a": 4.37, "c": 10.815}, "sites": [["Sr", "2g", 0, 0.5, 0.2554], ["Pt", "1a", 0, 0, 0], ["Pt", "2g", 0, 0.5, 0.6215], ["In", "1b", 0.5, 0.5, 0], ["Al", "1c", 0.5, 0.5, 0.5], ["Al", "1d", 0, 0, 0.5], ["Al", "2g", 0, 0.5, 0.8558]], "relaxed_in": "r²SCAN", "starting_structure": "a calculated one from the Alexandria database"}, "values": {"filled_shells": {"Pt 5d": {"electrons_per_atom": 9.2, "centre_eV": -3.61, "lower_mark_eV": -4.9, "upper_mark_eV": -2.2}, "In 5s": {"electrons_per_atom": 1.0, "centre_eV": -6.45, "lower_mark_eV": -8.8, "upper_mark_eV": -1.8}, "In 5p": {"electrons_per_atom": 2.5, "centre_eV": -3.28, "lower_mark_eV": -6.8, "upper_mark_eV": -0.6}, "Al 3p": {"electrons_per_atom": 2.3, "centre_eV": -3.12, "lower_mark_eV": -6.7, "upper_mark_eV": -0.4}}, "states_at_the_fermi_level_per_eV_per_atom": 0.52, "mean_states_per_eV_per_atom_in_ranges_from_the_fermi_level": {"−1.5 to 0 eV": 0.43, "−0.3 to 0 eV": 0.49, "0 to 0.3 eV": 0.52, "0 to 1.5 eV": 0.39}, "shares_at_the_fermi_level_percent": {"Al 3p": 44, "Sr 4d": 22, "Pt 5d": 16, "In 5p": 5, "In 5s": 1, "the rest": 12}, "states_at_the_fermi_level_per_eV_per_atom_of_its_element": {"Sr 4d": 0.57, "Pt 5d": 0.28, "In 5s": 0.038, "In 5p": 0.27, "Al 3p": 0.57}}, "ground_state": {"method": "r²SCAN", "program": "our DFT code", "energy_above_hull_meV_per_atom": 93, "magnetic_order": "none"}, "notes_on_the_results": {"notes": ["Within 1.5 eV of the Fermi level the density of states, per eV and atom and averaged over about 0.1 eV, is highest (0.54) at +0.15 eV. Within 1.5 eV of the Fermi level it is lowest (0.28) at the upper end of that range."]}, "run_times": {"this_property": ["Our DFT code, r²SCAN single point with density of states, 2 runs (10 atoms, 256 k-points, 1,350-point k-mesh for the density of states): 30 to 35 s each on 16 vCPUs (Intel Xeon).", "Of these, the runs added for the analysis of the shells (methods run: r²SCAN) used 8.0 vCPU-minutes.", "Of these, the runs added for the analysis of the Fermi level (methods run: r²SCAN) used 9.3 vCPU-minutes.", "A calculation may also rest on runs that weren't added for it."]}}